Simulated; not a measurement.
{"formula": "TlHgGaF6", "space_group": "P312", "property": "electric field gradients and quadrupole couplings", "method": {"name": "r²SCAN", "program": "dft", "known_error": "These runs use's own PAW data, which differ from the ground state's."}, "notes": ["The gradients are for atoms at rest. Vzz is the tensor's principal value of largest size. A coupling is the size of eQVzz/h, for the isotope's tabulated quadrupole moment Q (Stone, IAEA, INDC(NDS)-0833, 2021).", "Spin–orbit coupling is left out, which can move the gradients at and beside Tl and Hg. In our tests it moved some heavy elements' by next to nothing, and Bi's in Bi₂Se₃ by over half.", "We haven't compared a gradient at Tl and Hg with measurement, so the known error doesn't cover it.", "The remaining notes are on the crystal's structure and ground state.", "Without spin–orbit coupling, the gap in r²SCAN of a halide of Tl or Pb is typically about 10% too narrow."], "caution": "Some of these results are doubtful; see the notes after them.", "structure": {"cell": {"a": 5.726, "c": 5.65}, "sites": [["Tl", "1a", 0, 0, 0], ["Hg", "1d", "1/3", "2/3", 0.5], ["Ga", "1f", "2/3", "1/3", 0.5], ["F", "6l", 0.4016, 0.0525, 0.6914]], "relaxed_in": "r²SCAN", "starting_structure": "a calculated one from the Alexandria database"}, "values": {"sites": {"Tl": {"Vzz_1e21_V_per_m2": -3.23, "asymmetry": 0.0}, "Hg": {"Vzz_1e21_V_per_m2": 15.5, "asymmetry": 0.0, "Vzz_axis": "along c", "isotope": "201Hg", "quadrupole_coupling_size_MHz": 145, "highest_NQR_line_MHz": 72.5}, "Ga": {"Vzz_1e21_V_per_m2": 0.59, "asymmetry": 0.0, "isotope": "69Ga", "quadrupole_coupling_size_MHz": 2.42, "highest_NQR_line_MHz": 1.21}, "F": {"Vzz_1e21_V_per_m2": -7.96, "asymmetry": 0.85}}}, "ground_state": {"method": "r²SCAN", "program": "dft", "energy_above_hull_meV_per_atom": 36, "magnetic_order": "none"}, "notes_on_the_results": {"notes": ["Where the asymmetry is near 1, Vzz's sign and axis say little."]}, "run_times": {"this_property": ["r²SCAN single point with electric field gradients (9 atoms, 7×7×7 k-mesh): 14 s on 4 vCPUs (Intel Xeon)."]}}